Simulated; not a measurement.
{"formula": "Ba3Ir(CN)3", "space_group": "P6_3/m", "property": "Bader charges", "method": {"name": "r²SCAN, with Bader's analysis of the density", "program": "our DFT code", "known_error": "In our tests on over 100 crystals, our DFT code's and VASP's mean charges of an element differed by 0.01 e in the median, and by about 0.3 e at most, in perchlorates, where our DFT code's match a calculation with all the electrons."}, "notes": ["A Bader charge is not an oxidation state: in a salt it's usually smaller, and in an alloy it also counts how the atoms share the space.", "Our own script averages the atoms' charges, and gives any maximum of the density on a bond between two like atoms of a non-metal or metalloid to those atoms.", "The values leave out spin–orbit coupling."], "values": {"mean_charges_e": {"Ba": 1.47, "Ir": -0.37, "C": 0.31, "N": -1.65}, "mean_basin_volumes_Å3": {"Ba": 27.9, "Ir": 31.6, "C": 10.4, "N": 20.6}}, "structure": {"cell": {"a": 9.267, "c": 5.794}, "sites": [["Ba", "6h", 0.3757, 0.0716, 0.25], ["Ir", "2c", "1/3", "2/3", 0.25], ["C", "6h", 0.1477, 0.6994, 0.25], ["N", "6h", 0.0303, 0.7261, 0.25]], "relaxed_in": "r²SCAN", "starting_structure": "a calculated one from the Materials Project"}, "ground_state": {"method": "r²SCAN", "program": "our DFT code", "energy_above_hull_meV_per_atom": 0, "magnetic_order": "none"}, "notes_on_the_results": {"notes": ["The basins leave out 3% of the cell, where the density is under 0.001 electrons per bohr³.", "The remaining notes are on the crystal's structure and ground state.", "At its size, the gap in r²SCAN is typically 20 to 40% too narrow, by our tests, and can be under half the real one."]}, "run_times": {"this_property": ["Our DFT code, r²SCAN single point with Bader charges (20 atoms, 112 k-points): 40 s on 4 vCPUs (AMD EPYC)."]}}